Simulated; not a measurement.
{"material": "ZrPd₃ on diamond(001)", "family": "contacts to diamond", "design": {"semiconductor": "diamond", "face": "(001)", "contact": "ZrPd3", "termination": null}, "name": "ZrPd₃ on diamond(001)", "semiconductor": "diamond", "semiconductor_face": "(001)", "contact": "ZrPd3", "contact_structure": "relaxed from COD 1523504", "contact_space_group": "P6_3/mmc", "spin": "none, so any magnetic order is left out", "terminating_element": null, "segregated_element": null, "method": "Periodic cells of alternating semiconductor and contact, each with two interfaces and its own orientation of the contact, which takes the strain. The learned potential PET-MAD chose each cell's endings and arrangement. Our DFT code then relaxed all but the semiconductor's middle in r²SCAN (PAW, 480 eV). A barrier joins r²SCAN's Fermi level to the bulk's HSE06 band edges through the electrostatic potential in that middle, with spin–orbit coupling in the valence edge. It and the interface energy are means of the cell's two interfaces. The interface energy is against the bulk semiconductor and the strained contact, whose strain energy is the learned potential's, at the chemical potentials given, which are in the middle of any range that is left free, and against the pure element for any added atoms. That with no reservoir has each cell at the potentials that favour it least, of those that the two crystals allow. A relaxation has settled once its forces are under 0.12 eV/Å and the next step promises under 0.03 eV, or once they are under 0.35 eV/Å and two steps have gained under 0.03 eV.", "check_against_measurements": {"summary": "This method failed its comparison with measurements on such contacts. Against published hole barriers of 38 contacts on bare or terminated diamond, it was 0.62 eV off (root mean square), and 0.31 eV too high on average. The difference between two contacts or terminations was 0.66 eV off, which ties with the 0.67 eV of predicting none. Compounds and interface energies are unchecked. That comparison came before terminated faces were made to keep their order, and a rerun of most of those cases was no better. The calculated gap is 5.30 eV, against a measured 5.47 (as quoted by Baumann and Nemanich, Journal of Applied Physics 83, 2072, 1998). So these values are this method's, and aren't known to be a real contact's.", "properties": {}}, "notes": ["with one cell, the barrier is that of the arrangement found, and another search could give a different one", "every interface is clean and at 0 K; the search lets the outer 3 to 4 Å of each crystal mix, which for a reactive metal can take up most or all of the contact, as that may be only 11 Å thick", "the search is short and can miss the lowest arrangement, and the barriers have no image lowering or band bending", "the k-mesh is shifted to leave out the zone's centre, so states at a band's very edge aren't sampled; a negative barrier means that the Fermi level lies in the band, and its size is rough", "VASP supplied the band edges' small steps from the k-mesh to the true extrema, and the spin–orbit shift"], "electron_barrier_eV": 4.49, "hole_barrier_eV": 0.81, "hse06_band_gap_eV": 5.3, "interface_energy_J_per_m2": 4.56, "interface_energy_with_no_reservoir_J_per_m2": 4.88, "values_are": "means over the cells", "cells_without_a_result": 0, "barrier_standard_error_eV": 0.14, "barrier_standard_error_is": "from the 0.14 eV by which such a contact's cells usually scatter", "chemical_potentials_against_the_elements_eV": {"C": 0.0, "Zr": -1.72, "Pd": -0.57}, "cells": [{"contact_face": "(10-11)", "contact_strains_percent": [1.3, -4.9], "area_angstrom2": 57.1, "formula": "C188Pd41Zr15", "electron_barrier_eV": 4.49, "hole_barrier_eV": 0.81, "interface_energy_J_per_m2": 4.56, "k_mesh": [6, 4, 1], "largest_force_eV_per_angstrom": 0.159, "relaxation_settled": true, "thickest_mixed_layer_angstrom": 0.0, "contact_atoms": 56, "contact_atoms_over_3.6_angstrom_from_the_semiconductors": 40, "structure_from_the_learned_potential": {"lattice_angstrom": [[2.518, 5.035, 0.0], [-10.071, 2.518, 0.0], [1.555, -0.953, 34.764]], "species": ["Pd", "Pd", "Pd", "Zr", "Pd", "Pd", "Pd", "Pd", "Pd", "Zr", "Pd", "Pd", "Zr", "Pd", "Pd", "Zr", "C", "C", "C", "C", "C", "C", "C", "C", "C", "C", "C", "C", "C", "C", "C", "C", "C", "C", "C", "C", "C", "C", "C", "C", "C", "C", "C", "C", "C", "C", "C", "C", "C", "C", "C", "C", "C", "C", "C", "C", "C", "C", "C", "C", "C", "C", "C", "C", "C", "C", "C", "C", "C", "C", "C", "C", "C", "C", "C", "C", "C", "C", "C", "C", "C", "C", "C", "C", "C", "C", "C", "C", "C", "C", "C", "C", "C", "C", "C", "C", "C", "C", "C", "C", "C", "C", "C", "C", "C", "C", "C", "C", "C", "C", "C", "C", "C", "C", "C", "C", "C", "C", "C", "C", "C", "C", "C", "C", "C", "C", "C", "C", "C", "C", "C", "C", "C", "C", "C", "C", "C", "C", "C", "C", "C", "C", "C", "C", "C", "C", "C", "C", "C", "C", "C", "C", "C", "C", "C", "C", "C", "C", "C", "C", "C", "C", "C", "C", "C", "C", "C", "C", "C", "C", "C", "C", "C", "C", "C", "C", "C", "C", "C", "C", "C", "C", "C", "C", "C", "C", "C", "C", "C", "C", "C", "C", "C", "C", "C", "C", "C", "C", "C", "C", "C", "C", "C", "C", "Zr", "Pd", "Zr", "Pd", "Pd", "Pd", "Pd", "Zr", "Pd", "Pd", "Pd", "Pd", "Pd", "Zr", "Pd", "Pd", "Pd", "Zr", "Zr", "Pd", "Pd", "Pd", "Zr", "Pd", "Pd", "Pd", "Zr", "Pd", "Pd", "Pd", "Pd", "Pd", "Pd", "Zr", "Zr", "Pd", "Pd", "Pd", "Zr", "Pd"], "cartesian_positions_angstrom": [[-5.943, 2.114, -12.489], [-4.721, 4.559, -12.448], [-7.426, 4.461, -12.303], [-6.114, 6.989, -12.205], [-2.408, 3.211, -12.161], [-1.15, 5.736, -12.07], [1.159, 4.349, -11.846], [-0.147, 1.833, -11.842], [-4.208, 2.842, -10.14], [-3.23, 5.43, -10.112], [-5.92, 5.182, -10.001], [-6.916, 2.77, -9.953], [-8.61, 5.095, -9.928], [-1.167, 3.897, -9.731], [-9.631, 2.585, -9.738], [-2.079, 1.167, -9.632], [-1.231, 2.48, -8.057], [-3.796, 2.093, -8.034], [-1.251, 5.395, -7.975], [-3.773, 5.48, -7.935], [-6.324, 2.036, -7.946], [1.286, 4.597, -7.921], [-6.289, 5.523, -7.913], [1.265, 2.972, -7.854], [-6.32, 7.083, -7.851], [-2.512, 2.487, -7.223], [-5.042, 2.424, -7.188], [-0.013, 2.57, -7.154], [-2.516, 5.127, -7.134], [-5.028, 5.129, -7.143], [-0.008, 5.039, -7.128], [-7.557, 2.435, -7.131], [-7.542, 5.133, -7.097], [-7.552, 7.455, -7.063], [-5.045, 3.776, -6.345], [-2.551, 3.793, -6.308], [-7.538, 3.78, -6.306], [0.02, 1.248, -6.27], [-2.466, 1.267, -6.234], [-0.067, 3.79, -6.203], [-5.023, 1.267, -6.16], [-5.026, 6.292, -6.133], [-7.556, 6.291, -6.092], [-3.799, 3.773, -5.404], [-6.282, 3.776, -5.39], [-8.799, 3.771, -5.378], [-1.294, 3.787, -5.352], [-1.241, 1.268, -5.355], [-3.759, 1.261, -5.333], [1.232, 3.777, -5.298], [-3.767, 6.299, -5.292], [-6.287, 6.293, -5.279], [-3.768, 2.524, -4.466], [-6.289, 2.53, -4.45], [-1.268, 2.523, -4.455], [-3.777, 5.022, -4.457], [1.253, 2.507, -4.446], [-1.263, 5.04, -4.445], [-6.291, 5.028, -4.442], [1.257, 5.048, -4.441], [-8.807, 2.527, -4.436], [-7.553, 2.518, -3.561], [-7.553, 5.036, -3.561], [-5.036, 2.518, -3.561], [-5.036, 5.036, -3.561], [-2.518, 2.518, -3.561], [-2.518, 5.036, -3.561], [0.0, 0.0, -3.561], [0.0, 2.518, -3.561], [0.0, 5.036, -3.561], [-7.553, 3.777, -2.67], [-7.553, 6.294, -2.67], [-5.036, 3.777, -2.67], [-5.036, 6.294, -2.67], [-2.518, 3.777, -2.67], [-5.036, 1.259, -2.67], [0.0, 1.259, -2.67], [0.0, 3.777, -2.67], [-2.518, 1.259, -2.67], [-3.777, 6.294, -1.78], [-6.294, 3.777, -1.78], [-3.777, 1.259, -1.78], [-3.777, 3.777, -1.78], [-1.259, 1.259, -1.78], [-1.259, 3.777, -1.78], [-6.294, 6.294, -1.78], [-8.812, 3.777, -1.78], [1.259, 3.777, -1.78], [-6.294, 2.518, -0.89], [-6.294, 5.036, -0.89], [-3.777, 2.518, -0.89], [-3.777, 5.036, -0.89], [-1.259, 2.518, -0.89], [-1.259, 5.036, -0.89], [-8.812, 2.518, -0.89], [1.259, 2.518, -0.89], [1.259, 5.036, -0.89], [-2.518, 5.036, 0.0], [-5.036, 2.518, 0.0], [0.0, 5.036, 0.0], [-2.518, 2.518, 0.0], [0.0, 0.0, 0.0], [0.0, 2.518, 0.0], [-5.036, 5.036, 0.0], [-7.553, 2.518, 0.0], [-7.553, 5.036, 0.0], [-2.518, 6.294, 0.89], [-5.036, 3.777, 0.89], [-2.518, 1.259, 0.89], [-2.518, 3.777, 0.89], [0.0, 1.259, 0.89], [0.0, 3.777, 0.89], [-5.036, 6.294, 0.89], [-7.553, 3.777, 0.89], [-7.553, 6.294, 0.89], [-1.259, 3.777, 1.78], [-3.777, 1.259, 1.78], [1.259, 3.777, 1.78], [-1.259, 1.259, 1.78], [-6.294, 6.294, 1.78], [-8.812, 3.777, 1.78], [-3.777, 3.777, 1.78], [-3.777, 6.294, 1.78], [-6.294, 3.777, 1.78], [-1.259, 5.036, 2.67], [-3.777, 2.518, 2.67], [1.259, 5.036, 2.67], [-1.259, 2.518, 2.67], [-8.812, 2.518, 2.67], [1.259, 2.518, 2.67], [-3.777, 5.036, 2.67], [-6.294, 2.518, 2.67], [-6.294, 5.036, 2.67], [0.0, 2.518, 3.561], [0.0, 5.036, 3.561], [-7.553, 5.036, 3.561], [0.0, 0.0, 3.561], [-5.036, 5.036, 3.561], [-7.553, 2.518, 3.561], [-2.518, 2.518, 3.561], [-2.518, 5.036, 3.561], [-5.036, 2.518, 3.561], [-5.037, 3.782, 4.448], [-2.521, 6.29, 4.448], [-5.034, 6.298, 4.45], [-2.522, 3.776, 4.443], [-0.001, 3.774, 4.452], [-7.548, 6.293, 4.458], [-7.556, 3.779, 4.453], [-2.52, 1.258, 4.448], [-0.006, 1.258, 4.451], [-3.78, 1.26, 5.331], [-3.775, 3.782, 5.327], [-6.286, 6.3, 5.344], [-6.298, 3.787, 5.335], [-1.266, 3.77, 5.337], [-3.779, 6.297, 5.336], [-1.262, 1.252, 5.346], [-8.82, 3.78, 5.346], [1.257, 3.772, 5.342], [-3.775, 2.524, 6.213], [-3.781, 5.036, 6.221], [-1.261, 5.036, 6.218], [-6.294, 2.53, 6.216], [-6.291, 5.041, 6.227], [1.246, 2.526, 6.242], [1.257, 5.022, 6.242], [-8.817, 2.522, 6.24], [-1.252, 2.502, 6.24], [-2.524, 5.055, 7.091], [-2.525, 2.492, 7.094], [-0.016, 5.008, 7.122], [-5.032, 2.549, 7.107], [-7.557, 5.059, 7.102], [-7.54, 2.52, 7.103], [-5.028, 5.018, 7.12], [-0.007, 0.007, 7.145], [-0.006, 2.518, 7.165], [-2.533, 3.774, 7.912], [-7.549, 3.821, 7.948], [-2.546, 1.184, 7.988], [-5.034, 1.341, 7.987], [-5.012, 6.246, 7.989], [-7.555, 6.309, 8.029], [-5.02, 3.774, 8.063], [-0.028, 3.762, 8.074], [0.006, 1.269, 8.069], [-8.745, 3.746, 8.863], [-3.794, 1.266, 8.898], [-3.695, 3.777, 8.907], [-1.37, 3.764, 8.913], [1.255, 3.833, 8.914], [-6.343, 3.796, 8.91], [-3.758, 6.306, 8.918], [-6.238, 6.262, 8.912], [-1.33, 1.256, 8.938], [-8.423, 2.54, 9.665], [-1.722, 5.042, 9.692], [-1.751, 2.505, 9.713], [-3.381, 2.51, 9.701], [-3.302, 5.044, 9.713], [-6.714, 2.539, 9.722], [1.271, 5.018, 9.781], [-6.393, 5.01, 9.805], [-8.486, 5.086, 10.774], [-9.865, 2.645, 11.293], [-5.051, 6.108, 11.378], [0.115, 4.967, 11.537], [-6.126, 3.538, 11.637], [-1.094, 2.532, 11.712], [-2.588, 4.923, 11.805], [-3.767, 2.341, 11.89], [-6.966, 5.738, 13.389], [-8.247, 3.286, 13.412], [-4.584, 4.423, 13.705], [-5.897, 1.885, 13.758], [0.45, 3.151, 13.826], [-0.889, 0.64, 13.831], [-1.058, 5.517, 14.08], [-2.273, 3.09, 14.156], [-6.644, 4.001, 15.55], [-5.393, 6.529, 15.555], [-4.33, 2.614, 15.959], [-9.332, 3.878, 15.995], [-3.054, 5.14, 15.972], [-8.069, 6.393, 16.006], [-0.692, 3.763, 16.323], [-1.966, 1.244, 16.38], [-6.347, 2.169, 17.813], [-5.067, 4.737, 17.82], [-7.766, 4.592, 18.181], [-1.479, 5.862, 18.185], [-2.727, 3.348, 18.185], [-6.517, 7.116, 18.177], [-0.406, 1.946, 18.534], [0.858, 4.508, 18.55], [-3.501, 5.424, 19.994], [-4.766, 2.918, 19.997], [-1.135, 4.052, 20.458], [-6.198, 5.327, 20.362], [-2.429, 1.555, 20.397], [-7.481, 2.795, 20.358], [-0.129, 0.18, 20.734], [1.185, 2.684, 20.779]]}, "structure_relaxed_in_r2scan": {"lattice_angstrom": [[2.518, 5.035, 0.0], [-10.071, 2.518, 0.0], [1.494, -0.954, 34.711]], "species": ["Pd", "Pd", "Pd", "Zr", "Pd", "Pd", "Pd", "Pd", "Pd", "Zr", "Pd", "Pd", "Zr", "Pd", "Pd", "Zr", "C", "C", "C", "C", "C", "C", "C", "C", "C", "C", "C", "C", "C", "C", "C", "C", "C", "C", "C", "C", "C", "C", "C", "C", "C", "C", "C", "C", "C", "C", "C", "C", "C", "C", "C", "C", "C", "C", "C", "C", "C", "C", "C", "C", "C", "C", "C", "C", "C", "C", "C", "C", "C", "C", "C", "C", "C", "C", "C", "C", "C", "C", "C", "C", "C", "C", "C", "C", "C", "C", "C", "C", "C", "C", "C", "C", "C", "C", "C", "C", "C", "C", "C", "C", "C", "C", "C", "C", "C", "C", "C", "C", "C", "C", "C", "C", "C", "C", "C", "C", "C", "C", "C", "C", "C", "C", "C", "C", "C", "C", "C", "C", "C", "C", "C", "C", "C", "C", "C", "C", "C", "C", "C", "C", "C", "C", "C", "C", "C", "C", "C", "C", "C", "C", "C", "C", "C", "C", "C", "C", "C", "C", "C", "C", "C", "C", "C", "C", "C", "C", "C", "C", "C", "C", "C", "C", "C", "C", "C", "C", "C", "C", "C", "C", "C", "C", "C", "C", "C", "C", "C", "C", "C", "C", "C", "C", "C", "C", "C", "C", "C", "C", "C", "C", "C", "C", "C", "C", "Zr", "Pd", "Zr", "Pd", "Pd", "Pd", "Pd", "Zr", "Pd", "Pd", "Pd", "Pd", "Pd", "Zr", "Pd", "Pd", "Pd", "Zr", "Zr", "Pd", "Pd", "Pd", "Zr", "Pd", "Pd", "Pd", "Zr", "Pd", "Pd", "Pd", "Pd", "Pd", "Pd", "Zr", "Zr", "Pd", "Pd", "Pd", "Zr", "Pd"], "cartesian_positions_angstrom": [[-5.898, 2.183, -12.481], [-4.692, 4.617, -12.418], [-7.408, 4.527, -12.29], [-6.084, 7.037, -12.19], [-2.408, 3.241, -12.15], [-1.134, 5.775, -12.12], [1.172, 4.388, -11.844], [-0.115, 1.89, -11.792], [-4.225, 2.843, -10.119], [-3.189, 5.467, -10.109], [-5.865, 5.199, -9.972], [-6.954, 2.813, -9.962], [-8.554, 5.15, -9.904], [-1.116, 3.882, -9.732], [-9.64, 2.571, -9.704], [-2.088, 1.155, -9.677], [-1.24, 2.466, -8.047], [-3.779, 2.106, -8.039], [-1.245, 5.365, -7.967], [-3.772, 5.467, -7.946], [-6.307, 2.049, -7.972], [1.277, 4.619, -7.942], [-6.298, 5.531, -7.908], [1.243, 2.947, -7.855], [-6.307, 7.084, -7.869], [-2.504, 2.483, -7.204], [-5.033, 2.427, -7.192], [-0.029, 2.558, -7.147], [-2.516, 5.116, -7.136], [-5.03, 5.122, -7.146], [-0.005, 5.025, -7.119], [-7.545, 2.429, -7.143], [-7.556, 5.122, -7.107], [-7.551, 7.454, -7.076], [-5.034, 3.775, -6.345], [-2.54, 3.795, -6.306], [-7.546, 3.773, -6.318], [0.012, 1.237, -6.276], [-2.467, 1.252, -6.229], [-0.07, 3.783, -6.203], [-5.016, 1.265, -6.168], [-5.029, 6.292, -6.136], [-7.559, 6.29, -6.105], [-3.783, 3.78, -5.4], [-6.289, 3.774, -5.403], [-8.804, 3.769, -5.381], [-1.292, 3.778, -5.347], [-1.241, 1.257, -5.349], [-3.754, 1.262, -5.329], [1.23, 3.774, -5.302], [-3.765, 6.3, -5.3], [-6.29, 6.291, -5.279], [-3.77, 2.526, -4.464], [-6.289, 2.53, -4.454], [-1.264, 2.517, -4.454], [-3.777, 5.031, -4.454], [1.251, 2.507, -4.452], [-1.265, 5.035, -4.447], [-6.29, 5.023, -4.447], [1.256, 5.037, -4.44], [-8.807, 2.522, -4.441], [-7.553, 2.518, -3.561], [-7.553, 5.036, -3.561], [-5.036, 2.518, -3.561], [-5.036, 5.036, -3.561], [-2.518, 2.518, -3.561], [-2.518, 5.036, -3.561], [0.0, 0.0, -3.561], [0.0, 2.518, -3.561], [0.0, 5.036, -3.561], [-7.553, 3.777, -2.67], [-7.553, 6.294, -2.67], [-5.036, 3.777, -2.67], [-5.036, 6.294, -2.67], [-2.518, 3.777, -2.67], [-5.036, 1.259, -2.67], [0.0, 1.259, -2.67], [0.0, 3.777, -2.67], [-2.518, 1.259, -2.67], [-3.777, 6.294, -1.78], [-6.294, 3.777, -1.78], [-3.777, 1.259, -1.78], [-3.777, 3.777, -1.78], [-1.259, 1.259, -1.78], [-1.259, 3.777, -1.78], [-6.294, 6.294, -1.78], [-8.812, 3.777, -1.78], [1.259, 3.777, -1.78], [-6.294, 2.518, -0.89], [-6.294, 5.036, -0.89], [-3.777, 2.518, -0.89], [-3.777, 5.036, -0.89], [-1.259, 2.518, -0.89], [-1.259, 5.036, -0.89], [-8.812, 2.518, -0.89], [1.259, 2.518, -0.89], [1.259, 5.036, -0.89], [-2.518, 5.036, 0.0], [-5.036, 2.518, 0.0], [0.0, 5.036, 0.0], [-2.518, 2.518, 0.0], [0.0, 0.0, 0.0], [0.0, 2.518, 0.0], [-5.036, 5.036, 0.0], [-7.553, 2.518, 0.0], [-7.553, 5.036, 0.0], [-2.518, 6.294, 0.89], [-5.036, 3.777, 0.89], [-2.518, 1.259, 0.89], [-2.518, 3.777, 0.89], [0.0, 1.259, 0.89], [0.0, 3.777, 0.89], [-5.036, 6.294, 0.89], [-7.553, 3.777, 0.89], [-7.553, 6.294, 0.89], [-1.259, 3.777, 1.78], [-3.777, 1.259, 1.78], [1.259, 3.777, 1.78], [-1.259, 1.259, 1.78], [-6.294, 6.294, 1.78], [-8.812, 3.777, 1.78], [-3.777, 3.777, 1.78], [-3.777, 6.294, 1.78], [-6.294, 3.777, 1.78], [-1.259, 5.036, 2.67], [-3.777, 2.518, 2.67], [1.259, 5.036, 2.67], [-1.259, 2.518, 2.67], [-8.812, 2.518, 2.67], [1.259, 2.518, 2.67], [-3.777, 5.036, 2.67], [-6.294, 2.518, 2.67], [-6.294, 5.036, 2.67], [0.0, 2.518, 3.561], [0.0, 5.036, 3.561], [-7.553, 5.036, 3.561], [0.0, 0.0, 3.561], [-5.036, 5.036, 3.561], [-7.553, 2.518, 3.561], [-2.518, 2.518, 3.561], [-2.518, 5.036, 3.561], [-5.036, 2.518, 3.561], [-5.037, 3.779, 4.448], [-2.518, 6.293, 4.446], [-5.034, 6.299, 4.45], [-2.516, 3.773, 4.448], [0.002, 3.775, 4.452], [-7.549, 6.292, 4.453], [-7.558, 3.78, 4.452], [-2.516, 1.259, 4.451], [0.001, 1.256, 4.456], [-3.778, 1.256, 5.333], [-3.774, 3.78, 5.33], [-6.289, 6.299, 5.344], [-6.297, 3.783, 5.337], [-1.258, 3.768, 5.339], [-3.775, 6.297, 5.337], [-1.256, 1.249, 5.349], [-8.814, 3.782, 5.354], [1.26, 3.773, 5.345], [-3.777, 2.519, 6.212], [-3.777, 5.038, 6.223], [-1.264, 5.032, 6.217], [-6.29, 2.528, 6.222], [-6.286, 5.041, 6.232], [1.252, 2.528, 6.25], [1.257, 5.019, 6.243], [-8.808, 2.52, 6.239], [-1.257, 2.501, 6.24], [-2.521, 5.058, 7.097], [-2.528, 2.494, 7.096], [-0.018, 5.005, 7.117], [-5.028, 2.547, 7.114], [-7.548, 5.058, 7.114], [-7.537, 2.519, 7.109], [-5.024, 5.019, 7.133], [0.0, 0.003, 7.144], [-0.007, 2.512, 7.171], [-2.528, 3.777, 7.919], [-7.545, 3.814, 7.96], [-2.545, 1.184, 7.989], [-5.034, 1.343, 7.997], [-5.012, 6.25, 8.002], [-7.547, 6.312, 8.036], [-5.018, 3.77, 8.072], [-0.029, 3.768, 8.075], [0.011, 1.253, 8.073], [-8.743, 3.735, 8.874], [-3.79, 1.269, 8.904], [-3.692, 3.774, 8.917], [-1.363, 3.768, 8.915], [1.253, 3.832, 8.929], [-6.339, 3.795, 8.917], [-3.76, 6.315, 8.93], [-6.25, 6.268, 8.915], [-1.331, 1.241, 8.945], [-8.432, 2.521, 9.679], [-1.737, 5.047, 9.694], [-1.736, 2.5, 9.704], [-3.363, 2.508, 9.708], [-3.293, 5.04, 9.709], [-6.683, 2.54, 9.743], [1.276, 5.024, 9.786], [-6.395, 5.02, 9.813], [-8.532, 5.034, 10.734], [-9.907, 2.632, 11.306], [-5.059, 6.191, 11.425], [0.075, 4.986, 11.515], [-6.168, 3.628, 11.618], [-1.147, 2.565, 11.713], [-2.616, 4.926, 11.81], [-3.835, 2.394, 11.888], [-7.011, 5.769, 13.409], [-8.283, 3.331, 13.419], [-4.625, 4.465, 13.717], [-5.932, 1.945, 13.753], [0.39, 3.206, 13.812], [-0.921, 0.687, 13.82], [-1.099, 5.579, 14.076], [-2.321, 3.141, 14.149], [-6.686, 4.038, 15.551], [-5.449, 6.56, 15.521], [-4.355, 2.662, 15.957], [-9.371, 3.922, 15.986], [-3.099, 5.193, 15.964], [-8.111, 6.44, 15.987], [-0.735, 3.808, 16.311], [-2.001, 1.281, 16.378], [-6.385, 2.215, 17.8], [-5.099, 4.791, 17.81], [-7.804, 4.643, 18.155], [-1.518, 5.907, 18.163], [-2.763, 3.396, 18.16], [-6.553, 7.162, 18.151], [-0.441, 1.986, 18.508], [0.826, 4.551, 18.524], [-3.544, 5.482, 19.968], [-4.795, 2.956, 19.981], [-1.193, 4.105, 20.43], [-6.242, 5.38, 20.322], [-2.46, 1.6, 20.349], [-7.516, 2.85, 20.323], [-0.148, 0.226, 20.727], [1.143, 2.714, 20.755]]}}], "notes_on_the_results": {"notes": ["the search could add or remove atoms at the chemical potentials given, as if from a reservoir, and the interface energy includes what that gained; had the two crystals been their only source, with pure elements left over, the same cells would give 4.88 J/m², or less if those elements reacted in turn"]}, "run_times": ["structure search with the learned potential PET-MAD (244 atoms): 1,828 s on 16 vCPUs (AMD EPYC).", "r²SCAN relaxation in our DFT code (244 atoms): 872 s on 16 vCPUs (Intel Xeon).", "r²SCAN single point in our DFT code (244 atoms): 1,390 s on 16 vCPUs (AMD EPYC)."]}